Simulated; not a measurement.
{"formula": "Au3SiBi", "space_group": "Imma", "property": "optical response and colour of a metal", "method": {"name": "r²SCAN", "program": "dft", "known_error": "In our tests on 21 metals, its reflectance near 633 nm missed the measured one by 4 percentage points in the median, but by 19 to 28 in copper, TiN and AuAl₂, and in an earlier test by 38 in VN."}, "notes": ["The spectrum is that of independent particles, without local fields or spin–orbit coupling. The free electrons' damping isn't calculated, but taken as 0.1 eV. The transitions between bands are smeared by 0.1 eV, and their lifetimes, which would smooth peaks and dips, are left out.", "A reflectance is a flat surface's at normal incidence, and the colour is that of its mirror reflection in daylight. They and ε are means over polarisations. The film is free-standing and has that mean ε, and the sunlight is AM1.5G. The sphere is far smaller than the wavelength, and a value for a range is a mean over photon energy.", "r²SCAN puts the filled d bands of Au too high, so any transitions from them begin too low, in a true metal by some tenths of an eV.", "The lowest plasmon is taken as the first energy at which ε₁ rises through zero with an ε₂ under 2, or under 5 if that zero is sharp. The strongest peak of energy loss can lie far higher. Over 8 eV ε₁ often grazes zero, so the plasmon can be many eV wide, and another zero could have counted. Its energy hasn't been tested against measurement."], "values": {"unscreened_plasma_energy_of_free_electrons_eV": 5.64, "least_unscreened_plasma_energy_over_polarisations_eV": 3.09, "polarisation_of_plasmon_and_onset": "along b", "lowest_plasmon_eV": 10.73, "interband_onset_eV": null, "reflectance_percent": {"450 nm": 61, "550 nm": 62, "633 nm": 61, "650 nm": 61}, "permittivity_at_633_nm": {"ε1": -5.3, "ε2": 24}, "interband_ε2": {"0.5 eV": 30, "0.75 eV": 30, "1 eV": 39, "1.25 eV": 39, "1.5 eV": 30, "2 eV": 24, "3 eV": 12, "5 eV": 5.7}, "plasmonic_quality_−ε1/ε2_at_633_nm": 0.22, "colour_CIELAB": {"L*": 83, "a*": -2, "b*": 1, "C*": 2}, "sunlight_absorbed_by_an_opaque_piece_percent": 34, "daylight_through_a_10_nm_film_percent": 18, "width_of_hyperbolic_range_eV": 0.0, "absorption_of_a_small_sphere_in_water_um2_per_um3": {"400 to 700 nm": 14, "700 to 1350 nm": 4.2}, "mean_interband_ε2_from_800_to_2500_nm": 34}, "structure": {"cell": {"a": 4.279, "b": 4.375, "c": 22.465}, "sites": [["Au", "4e", 0, 0.25, 0.0431], ["Au", "4e", 0, 0.25, 0.2957], ["Au", "4e", 0, 0.25, 0.7999], ["Si", "4e", 0, 0.25, 0.1499], ["Bi", "4e", 0, 0.25, 0.558]], "relaxed_in": "r²SCAN", "starting_structure": "a calculated one from the Alexandria database"}, "ground_state": {"method": "r²SCAN", "program": "dft", "energy_above_hull_meV_per_atom": 43, "magnetic_order": "none"}, "notes_on_the_results": {"notes": ["The free electrons' plasma energy is 5.64 eV (6.5 along a, 6.6 along b and 3.1 along c). The plasmon is given for light polarised along b, where the crystal conducts best. With the transitions between bands, the lowest plasmon lies at 10.73 eV, where that polarisation's ε₁ rises through zero and ε₂, with the free electrons' part, is 1.8.", "Up to 8 eV, the mean ε₂ of the transitions between bands has a local peak of 41 at 1.1 eV. For light polarised along b, the ε₂ of the transitions between bands is already over 1 at 0.3 eV, the lowest energy that is looked at, so no onset is given. A clear window, in which it stays under 1 just above the plasmon, is looked for only where the plasmon lies under 5 eV.", "At 633 nm, depending on the polarisation, it reflects 57% along a, 60% along b and 66% along c, a contrast of 9 points.", "The absorption of a small sphere of it in water has no strong, clear peak between 0.5 and 5 eV, but rises to 88 μm² per μm³ by 5 eV. The sphere's plasmon needs ε₁ near −3.5 and a small ε₂.", "From 0.42 eV to 1.32 eV, ε₁ is negative for one polarisation and positive for another. But to count as hyperbolic it has to be larger in size than ε₂ in both, and no such range is 0.05 eV wide. Within that stretch it comes nearest at 0.80 eV, where ε is −38 + 33i along a, −41 + 34i along b and 32 + 45i along c.", "The remaining notes are on the crystal's structure and ground state.", "The crystal's relaxation began in space group C2/m with 10 atoms in the primitive cell, and ended within 0.03 Å of the higher symmetry of space group Imma."]}, "run_times": {"this_property": ["r²SCAN single point with independent-particle optics (10 atoms, 280 k-points, 141 bands, k·p interpolation between the k-points): 3.2 min on 4 vCPUs (AMD EPYC)."]}}